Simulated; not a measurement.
{"formula": "FeAlB", "space_group": "Pmma", "property": "relaxed structure and formation energy", "method": {"name": "r²SCAN", "program": "dft", "known_error": "On magnetic metals in our tests, it missed measured formation enthalpies by 0.08 eV per atom and volumes by 2% on average. Its competing phases and elements may have used one too. Put on one zero, their energies agreed within 0.13 meV per atom in nine of ten, but about one magnetic run in fifty ended in another state."}, "notes": ["A learned potential took the relaxation's first steps, and DFT finished it. No distortion of lower symmetry was looked for, except any that an order of spins or orbitals brings, so the crystal may be unstable against one.", "The hull is built from a list of measured and predicted phases of these elements, in the same method. Most of those were relaxed by a learned potential and then loosely by DFT, which in a few left the potential's cell as it was.", "In our tests the cohesive energies of 22 transition metals missed by 0.4 eV per atom on average, and a compound carries its elements' errors in proportion.", "The states at the Fermi level are averaged over about 0.1 eV.", "A label such as Fe1 counts that element's sites, in the structure's order.", "The formation energy is relative to ferromagnetic bcc Fe, fcc Al and α-rhombohedral B.", "Our list of phases has no other structure of this formula, so none was compared.", "r²SCAN puts the magnetic metals Cr, Fe and Co too low in energy beside many of their compounds, so one that has been made can seem unstable, most of all where that element is among its competing phases. In our tests, the formation energies of CoSb, Co₂P, Zr₂Co, HfCo₂, FeGe, FeSi and Cr₃Si lay about 0.1 to 0.2 eV per atom above measured ones, but those of Pt's alloys with Cr or Fe (CrPt₃, FePt, FePt₃ and Fe₃Pt) lay about as far below.", "r²SCAN can give a metal moments that are too large, or that the real one lacks, and can choose the wrong order."], "structure": {"cell": {"a": 9.947, "b": 3.045, "c": 5.765}, "sites": [["Fe", "2e", 0.25, 0, 0.184], ["Fe", "4i", 0.1201, 0, 0.5727], ["Al", "2f", 0.25, 0.5, 0.8455], ["Al", "4j", 0.0522, 0.5, 0.2408], ["B", "2f", 0.25, 0.5, 0.4432], ["B", "4i", 0.0814, 0, 0.9455]], "relaxed_in": "r²SCAN", "before_relaxation": {"source": "a calculated one from the Alexandria database", "space_group": "Pmma", "cell": {"a": 10.325, "b": 2.892, "c": 5.819}, "sites": [["Fe", "2e", 0.25, 0, 0.1892], ["Fe", "4i", 0.1246, 0, 0.5885], ["Al", "2f", 0.25, 0.5, 0.8503], ["Al", "4j", 0.053, 0.5, 0.2621], ["B", "2f", 0.25, 0.5, 0.4563], ["B", "4i", 0.0799, 0, 0.9433]]}}, "values": {"formation_energy_eV_per_atom": -0.143, "energy_above_hull_meV_per_atom": 135, "cohesive_energy_eV_per_atom": 4.96, "band_gap_eV": 0.0, "states_at_fermi_level_per_eV_per_atom": 0.33, "unenhanced_sommerfeld_coefficient_mJ_per_K2_per_mol_of_atoms": 0.77, "density_g_per_cm3": 5.34, "volume_Å3_per_atom": 9.7, "magnetic_order": "ferrimagnetic", "kind_of_order_is_decided_in_this_method": true, "net_moment_μB_per_formula_unit": 0.65, "dimensions_of_bonding": 3, "is_polar": false, "nearest_neighbours_Å": {"B–B": 1.74, "Fe–B": 2.13, "Al–B": 2.29}, "neighbours": {"Fe1": "4 B (2 at 2.13 and 2 at 2.17 Å), 6 Al (2 at 2.48 and 4 at 2.51 Å) and 2 Fe at 2.59 Å [FeB₄ tetrahedron, angles 91 to 116°]", "Fe2": "3 B (2 at 2.13 and 1 at 2.18 Å), 6 Al (2 at 2.53 and 4 at 2.54 Å) and 3 Fe (1 at 2.53, 1 at 2.58 and 1 at 2.59 Å)", "Al1": "5 B (1 at 2.32 and 4 at 2.34 Å) and 6 Fe (2 at 2.48 and 4 at 2.54 Å)", "Al2": "5 B (3 at 2.29 and 2 at 2.30 Å) and 6 Fe (2 at 2.51, 2 at 2.53 and 2 at 2.54 Å)", "B1": "6 Fe at 2.13 Å and 3 Al (2 at 2.29 and 1 at 2.32 Å) [BFe₆Al₃ tricapped trigonal prism]", "B2": "1 B at 1.74 Å, 2 Fe at 2.17 and 2.18 Å and 6 Al (2 at 2.29, 2 at 2.30 and 2 at 2.34 Å)"}, "shortest_distances_of_other_pairs_Å": {"Al–Al": 2.96}, "lowest_mixture_of_other_formulas": [{"formula": "Fe2AlB2", "space_group": "Pbam", "share_of_atoms": 0.704, "formation_energy_eV_per_atom": -0.319, "structure_is_from": "our own calculations"}, {"formula": "Fe4Al13", "space_group": "C2/m", "share_of_atoms": 0.221, "formation_energy_eV_per_atom": -0.221, "structure_is_from": "the Materials Project"}, {"formula": "Al23B50", "space_group": "P-1", "share_of_atoms": 0.076, "formation_energy_eV_per_atom": -0.065, "structure_is_from": "the Materials Project"}], "energy_above_that_mixture_meV_per_atom": 135}, "run_times": {"relaxation_and_ground_state": ["The learned potential PET-OMat, first guess at the structure, which DFT may not use (18 atoms): 7 s on 4 vCPUs (Intel Xeon).", "r²SCAN single point, 27 runs: from 8 s (18 atoms, 264 k-points, light settings) to 3.0 min (36 atoms, 280 k-points, spin-polarised) on 4 vCPUs, summing to 25 min.", "r²SCAN single point, 4 runs (36 atoms, spin-polarised, light settings): from 3 s (144 k-points) to 4 s (132 k-points) on one H100 GPU, summing to 14 s.", "r²SCAN single point, 8 runs (spin-polarised, light settings): from 10 s (18 atoms, 256 k-points) to 41 s (36 atoms, 132 k-points) on 16 vCPUs (AMD EPYC), summing to 2.5 min.", "r²SCAN relaxation, 2 runs (18 atoms, spin-polarised): 5 s (240 k-points, 7 steps) and 5 s (560 k-points, 5 steps) on one H100 GPU.", "r²SCAN relaxation, 5 runs (spin-polarised): from 38 s (18 atoms, 504 k-points, 5 steps) to 2.2 min (36 atoms, 100 k-points, 9 steps) on 16 vCPUs, summing to 5.6 min.", "r²SCAN relaxation, 2 runs (18 atoms, spin-polarised): 29 s (240 k-points, 4 steps) and 1.7 min (198 k-points, 8 steps) on 4 vCPUs.", "r²SCAN single point, 8 runs (spin-polarised, light settings): from 1.8 min (36 atoms, 144 k-points) to 18 min (18 atoms, 264 k-points) on 4 vCPUs, summing to 54 min.", "r²SCAN single point, 5 runs (spin-polarised, light settings): from 44 s to 2.6 min (both of those: 18 atoms, 264 k-points) on 16 vCPUs (AMD EPYC), summing to 7.6 min.", "r²SCAN single point, 2 runs (spin-polarised, light settings): 48 s (36 atoms, 120 k-points) and 52 s (18 atoms, 240 k-points) on one H100 GPU.", "r²SCAN single point, with its SCF unconverged, 2 runs (18 atoms, 240 k-points, spin-polarised, light settings): 3.3 to 6.3 min each on 4 vCPUs (AMD EPYC).", "r²SCAN single point with band energies (18 atoms, 504 k-points, bands at 246 k-points, spin-polarised): 27 s on 16 vCPUs (AMD EPYC).", "Together these used 10 vCPU-hours and 2.1 min of an H100."]}}